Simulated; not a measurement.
{"formula": "Ni2P2Se3S3", "space_group": "P1", "property": "surface energy and band edges", "of": {"face": "(1 1 2)", "terminations": ["S (out of PS), with Se at 0.97 Å, Ni at 1.23 Å, P (out of PS) at 1.35 Å and Se at 2.06 Å beneath it as cut", "S (out of PS), with Se at 0.95 Å, Ni at 1.17 Å, P (out of PS) at 1.40 Å and S at 2.10 Å beneath it as cut"]}, "method": {"name": "r²SCAN+rVV10 on a slab, with HSE06 for the band edges that are marked so", "program": "dft", "known_error": "Magnets with a gap are untested, and on ten faces of other crystals ionisation energies were on average 0.8 eV too low in r²SCAN and 0.4 eV off in HSE06, and up to 1.7 and 1.1 too low."}, "notes": ["The slab was started in the crystal's magnetic order, and no other was tried at the face.", "The band edges are the crystal's own, and leave out the face's states in the gap, which either side may hold.", "Layers, chains or molecules can stay where the learned potential left them, with forces under the limit, so the outer atoms' moves are unsure.", "The moments are sizes, for each element's outermost atoms, however deep those lie. Each is within a sphere whose radius is about 0.4 of its atom's shortest bond, so a change in that bond at the face changes the value by that alone.", "The cut isn't flat, but goes round some atoms.", "The cut breaks 4.6 Ni–S (2.43 to 2.46 Å) and 1.5 Ni–Se (2.53 Å) bonds per nm², for the two new faces together.", "The slab's two sides differ, so its energy and stress are their means, and any pair of numbers is in the order of the terminations.", "The slab's atoms weren't shaken in DFT, so any distortion that orders the orbitals at the face may have been missed. In our tests with a U on six faces whose ions have a choice of orbitals, shaking lowered two surface energies, by 12 and 23%.", "The slab is bare and stoichiometric. A learned potential (PET-OMat) chose its cut and starting positions, from which r²SCAN+rVV10 relaxed it, with its middle held. A reconstruction may have been missed.", "The remaining notes are on the crystal's structure and ground state.", "Without a U, the gap in r²SCAN+rVV10 of a compound with moments on an open d shell can be several times too narrow.", "r²SCAN+rVV10 can choose the wrong magnetic order, or give one to a crystal that really has none."], "values": {"mean_surface_energy_J_per_m2": 0.43, "ionisation_energy_eV": [5.93, 5.9], "electron_affinity_eV": [4.56, 4.54], "ionisation_energy_hse06_eV": [6.48, 6.39], "electron_affinity_hse06_eV": [3.82, 3.73], "filled_surface_states_above_valence_top_eV": 0.16, "empty_surface_states_below_conduction_bottom_eV": 0.4, "mean_tensile_surface_stress_averaged_over_directions_N_per_m": -0.1, "outer_atoms_move_out_from_slab_middle_A": [{"S": -0.17}, {"S": -0.07}], "moment_within_spheres_of_topmost_atoms_μB": [{"Ni": 0.0}, {"Ni": 0.02}], "their_moment_within_spheres_in_the_crystal_μB": [{"Ni": 1.35}, {"Ni": 1.35}]}, "structure": {"cell": {"a": 5.939, "b": 5.971, "c": 6.772, "alpha": 81.47, "beta": 73.55, "gamma": 60.52}, "sites": [["Ni", "1a", 0, 0, 0], ["Ni", "1a", 0.3332, 0.3441, 0.0014], ["P", "1a", 0.6251, 0.6572, 0.1618], ["P", "1a", 0.7108, 0.6722, 0.827], ["Se", "1a", 0.0968, 0.3228, 0.7473], ["Se", "1a", 0.2447, 0.0108, 0.2477], ["Se", "1a", 0.7422, 0.0269, 0.7486], ["S", "1a", 0.3914, 0.6734, 0.7688], ["S", "1a", 0.5988, 0.3244, 0.2279], ["S", "1a", 0.9367, 0.664, 0.2277]], "relaxed_in": "r²SCAN+rVV10", "starting_structure": "a calculated one from the Alexandria database", "slab": {"atoms": 120, "thickness_A": 18.6, "surface_cell": {"a": 12.0, "b": 11.89, "gamma": 64.9}}}, "ground_state": {"method": "r²SCAN+rVV10", "program": "dft", "energy_above_hull_meV_per_atom": 5, "magnetic_order": "antiferromagnetic"}, "run_times": {"this_property": ["The learned potential PET-OMat, first guess at the structure, which DFT may not use (20 atoms): 9 s on 4 vCPUs (AMD EPYC).", "The learned potential PET-OMat, screening and relaxations of candidate slabs, 5 runs: from 14 s (at most 96 atoms) to 4.0 min (at most 96 atoms, 13 faces) on 16 vCPUs (AMD EPYC), summing to 11 min.", "r²SCAN+rVV10 single point, 22 runs (spin-polarised): from 20 s (20 atoms, 32 k-points) to 29 min (100 atoms, 24 k-points, cell with vacuum) on 16 vCPUs, summing to 2.0 h.", "r²SCAN+rVV10 single point, 3 runs (140 atoms, 24 k-points, spin-polarised, cell with vacuum): 8.1 to 21 min each on 32 vCPUs, summing to 40 min.", "r²SCAN+rVV10 relaxation in a fixed cell, 8 runs (spin-polarised, cell with vacuum): from 3.8 min (80 atoms, 4 k-points, 7 steps) to 24 min (100 atoms, 12 k-points, 8 steps) on 16 vCPUs (Intel Xeon), summing to 74 min.", "r²SCAN+rVV10 relaxation in a fixed cell (140 atoms, 12 k-points, spin-polarised, cell with vacuum, 7 steps): 12 min on 32 vCPUs (Intel Xeon).", "r²SCAN+rVV10 single point with band energies, 4 runs (spin-polarised): from 20 s (20 atoms, 18 k-points, bands at 1 k-point) to 22 min (120 atoms, 9 k-points, bands at 14 k-points, cell with vacuum) on 16 vCPUs (Intel Xeon), summing to 54 min.", "HSE06 single point with band energies (20 atoms, 18 k-points, bands at 6 k-points, spin-polarised): 76 s on 16 vCPUs (AMD EPYC).", "HSE06 single point, 2 runs (100 atoms, 4 k-points, spin-polarised, cell with vacuum): 21 to 29 min each on 16 vCPUs (Intel Xeon).", "HSE06 single point, 2 runs (80 atoms, 4 k-points, spin-polarised, cell with vacuum): 6.6 to 15 min each on 32 vCPUs.", "Together these used 121 vCPU-hours.", "These runs were for 5 cuts of its faces together."]}}